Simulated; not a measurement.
{"formula": "Ca3(AsO4)2", "space_group": "R-3m", "property": "lattice thermal conductivity", "of": {"temperature_K": 300}, "method": {"name": "harmonic phonons by finite displacements in r²SCAN", "program": "Our DFT code for the forces and phonopy 4.13 for the interpolation, with our own scripts for the force constants and sums", "known_error": "In our tests of r²SCAN, 11 of 136 crystals with a measured structure had an imaginary mode, and in 7 crystals whose lowest mode was at 20i to 73i cm⁻¹, VASP's lay within 9 cm⁻¹ of it."}, "notes": ["Wavevectors q are in the reciprocal axes of the conventional cell.", "The remaining notes are on the crystal's structure and ground state.", "The gap in r²SCAN is typically 20 to 30% too narrow, by our tests."], "caution": "Some of these results are doubtful; see the notes after them.", "structure": {"cell": {"a": 5.479, "c": 18.813}, "sites": [["Ca", "3a", 0, 0, 0], ["Ca", "6c", 0, 0, 0.1986], ["As", "6c", 0, 0, 0.4044], ["O", "6c", 0, 0, 0.3158], ["O", "18h", 0.1649, 0.8351, 0.1003]], "relaxed_in": "r²SCAN", "starting_structure": "a guess, made by putting other elements into another crystal's structure, and relaxing or resizing it with learned potentials"}, "values": {"conductivity_W_per_m_K": null}, "ground_state": {"method": "r²SCAN", "program": "our DFT code", "energy_above_hull_meV_per_atom": 24, "magnetic_order": "none"}, "notes_on_the_results": {"notes": ["No conductivity was calculated, since the Boltzmann equation needs every phonon to be real.", "There are imaginary modes at 4 of the 4 wavevectors that were calculated. The lowest calculated mode is 111i cm⁻¹ at q = (0, 0, 3/2). It has 100% of its kinetic energy on O, and moves the atoms mostly perpendicular to c. O moves furthest. So the crystal would distort at 0 K, unless zero-point motion prevents it. Heat can make such a structure stable, which harmonic phonons can't show.", "The remaining notes are on the crystal's structure and ground state.", "The crystal lies 24 meV per atom above another structure of this formula, one from the Materials Project in space group R3."]}, "run_times": {"this_property": ["Our DFT code, r²SCAN single point, 13 runs (13 atoms, 128 k-points): 12 to 32 s each on 4 vCPUs (Intel Xeon), summing to 6.3 min.", "Our DFT code, r²SCAN single point, 32 runs (26 atoms, 64 k-points): 13 to 42 s each on 16 vCPUs (Intel Xeon), summing to 12 min.", "Our DFT code, r²SCAN DFPT permittivity and Born charges with their ground state (13 atoms, 108 k-points, further k-points of its own for the field's response): 13 s on 16 vCPUs (Intel Xeon).", "phonopy, phonon spectrum and thermal properties from given force constants (13 atoms): 9 s on 4 vCPUs (Intel Xeon).", "phonopy, phonon density of states from given force constants (13 atoms): 4 s on 4 vCPUs (Intel Xeon).", "Together these used 3.6 vCPU-hours."]}}